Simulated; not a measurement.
{"material": "ZnS with Mg on 41.7% of the cation sites, stress-free", "series": ["Wurtzites with 20 Mg on cation sites, in a cell of 48 formula units, stress-free: the host changes", "ZnS with n Mg on cation sites, in a cell of 48 formula units, stress-free: the number n changes", "ZnS with 20 X on cation sites, in a cell of 48 formula units, stress-free: the element X changes"], "method": "Plane-wave PAW DFT in our DFT code, with static nuclei, in a neutral periodic cell of 48 formula units, Zn28Mg20S48. Structures were searched with the learned potential PET-MAD, which also proposed the steps, and relaxed on r²SCAN+rVV10's forces at the k-point (¼, ¼, ¼). Values in r²SCAN, PBEsol and LDA are each relaxed again in that functional, on its own lattice, and HSE06's are single points on the r²SCAN+rVV10 structures. Energies, gaps and charges are taken on four k-points that include Γ, after a search for lower electronic states, which also tries spin in the main method, and in the others if the gap is narrow. A gap is between the last filled and the first empty level there, a defect's included. The smooth cutoff is centred at 570 eV, or 510 eV in HSE06. The cell's size and c/a are free, and it keeps its hexagonal or cubic shape. The cations are in one fixed quasi-random arrangement. Coordinations are Hoppe's effective ones, with their weighted bond lengths. The layered structure is the wurtzite's own cell, relaxed with each column's mean buckling held at zero, so it needn't be a minimum. Rock salt and zinc blende have a quasi-random arrangement of their own. Two cells' levels are lined up by the mean electrostatic potential at their S atoms. There is no vibrational, surface or interface energy.", "known_errors": ["The checks against measurements give mean differences, for r²SCAN+rVV10 unless another method is named. Our marks were set beforehand. A value's is in brackets, and changes between compositions or stresses have to be within 50% of their size, with 80% going the right way.", "The lattice constant a, against AlScN and GaScN films: 0.8% off on 13 values (mark 1%); the changes are 31% off; 9 of 9 go the right way. This met our marks.", "The ratio c/a, against AlScN, AlBN, GaScN and ZnMgO films: 0.9% off on 20 values (mark 1.5%); the changes are 33% off; 12 of 12 go the right way. This met our marks.", "The HSE06 gap, against AlScN, AlBN, AlYN and ZnMgO films: 12% off on 13 values (mark 10%); the changes are 39% off; 7 of 8 go the right way. This missed our marks.", "The dopant's share past which rock salt is lower than wurtzite, against where it first appears in films: 33% off on 4 values (mark 25%). This missed our marks. It's 49% against 35 to 40% in AlScN, 37% against 58% in ZnMgO, and 19% against 30% in AlCrN.", "Other dopants weren't checked, nor the effects of vacancies or strain.", "VASP's r²SCAN+rVV10 differs by 1% on 7 energies (of 339 meV per formula unit on average).", "In undoped crystals, on 33 energies (of 350 meV per formula unit on average), the differences from the RPA are 3% for r²SCAN+rVV10, 5% for r²SCAN, 9% for PBEsol, 6% for LDA and 4% for HSE06.", "A doped cell's stress-free phases are searched twice, the second time harder. So a lower form may remain.", "Another quasi-random arrangement of the dopants changed 36 energies between phases by 5% on average, and 27 meV per formula unit at most."], "energy_over_the_wurtzite_phase_meV_per_formula_unit": {"layered hexagonal (held flat)": {"r²SCAN+rVV10": 228.7, "r²SCAN": 236.6, "PBEsol": 208.5, "LDA": 218.9, "HSE06": 228.7, "methods_agree_on_the_sign": "yes"}, "rock salt": {"r²SCAN+rVV10": 278.9, "r²SCAN": 338.0, "PBEsol": 255.6, "LDA": 251.4, "HSE06": 353.4, "methods_agree_on_the_sign": "yes"}, "zinc blende": {"r²SCAN+rVV10": 2.0, "r²SCAN": 2.5, "PBEsol": 2.3, "LDA": 0.8, "HSE06": 4.5, "methods_agree_on_the_sign": "too close to tell"}}, "lowest_of_these": {"r²SCAN+rVV10": "wurtzite or zinc blende (within 2 meV)", "r²SCAN": "wurtzite", "PBEsol": "wurtzite", "LDA": "wurtzite or zinc blende (within 2 meV)", "HSE06": "wurtzite"}, "changes": {"from": "ZnS, stress-free", "the layered hexagonal (held flat) phase's energy over the wurtzite phase's, in meV per formula unit": {"r²SCAN+rVV10": -121.0, "r²SCAN": -112.3, "PBEsol": -132.7, "LDA": -142.7, "HSE06": -106.4, "methods_agree_on_the_sign": "yes"}, "the zinc blende phase's energy over the wurtzite phase's, in meV per formula unit": {"r²SCAN+rVV10": 7.8, "r²SCAN": 7.8, "PBEsol": 7.9, "LDA": 7.7, "HSE06": 7.7, "methods_agree_on_the_sign": "yes"}, "the wurtzite phase's gap, in eV": {"r²SCAN+rVV10": 0.45, "r²SCAN": 0.46, "PBEsol": 0.4, "LDA": 0.4, "HSE06": 0.37, "methods_agree_on_the_sign": "yes"}, "the wurtzite phase's last filled and first empty levels, in eV": {"HSE06": [-0.63, -0.25]}}, "phases": {"wurtzite": {"search": "PET-MAD relaxed 51 starts, of which 51 kept this phase, and r²SCAN+rVV10 refined 2.", "r²SCAN+rVV10": {"a_A": 3.882, "c_A": 6.326, "c_over_a": 1.629, "mean_u": 0.3761, "least_and_most_buckling_of_a_column_A": [0.72, 0.83], "volume_per_cation_site_A3": 41.29, "by_element": {"Zn": {"coordination": 4.0, "bond_A": 2.341, "bader_charge_e": 0.97}, "Mg": {"coordination": 4.0, "bond_A": 2.427, "bader_charge_e": 1.68}, "S": {"coordination": 4.0, "bond_A": 2.373, "bader_charge_e": -1.27}}}, "r²SCAN": {"a_A": 3.896, "c_A": 6.346}, "PBEsol": {"a_A": 3.878, "c_A": 6.315}, "LDA": {"a_A": 3.835, "c_A": 6.252}, "gap_eV": {"r²SCAN+rVV10": 3.23, "r²SCAN": 3.24, "PBEsol": 2.56, "LDA": 2.59, "HSE06": 3.87}}, "layered hexagonal (held flat)": {"r²SCAN+rVV10": {"a_A": 4.087, "c_A": 5.523, "c_over_a": 1.351, "mean_u": 0.5, "least_and_most_buckling_of_a_column_A": [0.0, 0.0], "volume_per_cation_site_A3": 39.95, "by_element": {"Zn": {"coordination": 3.7, "bond_A": 2.352, "bader_charge_e": 1.01}, "Mg": {"coordination": 4.5, "bond_A": 2.492, "bader_charge_e": 1.69}, "S": {"coordination": 4.0, "bond_A": 2.408, "bader_charge_e": -1.29}}}, "r²SCAN": {"a_A": 4.092, "c_A": 5.589}, "PBEsol": {"a_A": 4.091, "c_A": 5.469}, "LDA": {"a_A": 4.05, "c_A": 5.401}, "gap_eV": {"r²SCAN+rVV10": 2.16, "r²SCAN": 2.23, "PBEsol": 1.57, "LDA": 1.48, "HSE06": 2.81}, "last_filled_and_first_empty_levels'_shifts_from_the_wurtzite_phase_eV": {"HSE06": [0.44, -0.63]}}, "rock salt": {"search": "PET-MAD relaxed 59 starts, of which 59 kept this phase, and r²SCAN+rVV10 refined 8.", "r²SCAN+rVV10": {"a_A": 5.108, "volume_per_cation_site_A3": 33.31, "by_element": {"Zn": {"coordination": 6.0, "bond_A": 2.537, "bader_charge_e": 1.06}, "Mg": {"coordination": 6.0, "bond_A": 2.575, "bader_charge_e": 1.7}, "S": {"coordination": 6.0, "bond_A": 2.552, "bader_charge_e": -1.33}}}, "r²SCAN": {"a_A": 5.125}, "PBEsol": {"a_A": 5.091}, "LDA": {"a_A": 5.038}, "gap_eV": {"r²SCAN+rVV10": 1.14, "r²SCAN": 1.15, "PBEsol": 0.62, "LDA": 0.5, "HSE06": 1.69}, "last_filled_and_first_empty_levels'_shifts_from_the_wurtzite_phase_eV": {"HSE06": [0.4, -1.78]}}, "zinc blende": {"search": "PET-MAD relaxed 51 starts, of which 51 kept this phase, and r²SCAN+rVV10 refined 2.", "r²SCAN+rVV10": {"a_A": 5.485, "volume_per_cation_site_A3": 41.25, "by_element": {"Zn": {"coordination": 4.0, "bond_A": 2.339, "bader_charge_e": 0.97}, "Mg": {"coordination": 4.0, "bond_A": 2.428, "bader_charge_e": 1.67}, "S": {"coordination": 4.0, "bond_A": 2.372, "bader_charge_e": -1.26}}}, "r²SCAN": {"a_A": 5.504}, "PBEsol": {"a_A": 5.478}, "LDA": {"a_A": 5.42}, "gap_eV": {"r²SCAN+rVV10": 3.19, "r²SCAN": 3.19, "PBEsol": 2.51, "LDA": 2.55, "HSE06": 3.82}, "last_filled_and_first_empty_levels'_shifts_from_the_wurtzite_phase_eV": {"HSE06": [-0.02, -0.06]}}}, "r²SCAN+rVV10_structure_of_the_wurtzite_phase": {"cell_A": [[11.647, 0.0, 0.0], [0.0, 13.449, 0.0], [0.0, 0.0, 12.651]], "fractional_positions": {"Zn": "0.9980 0.0030 0.9983; 0.1650 0.2465 0.9981; 0.9959 0.0021 0.5017; 0.1609 0.2501 0.5024; 0.9972 0.1665 0.7507; 0.1614 0.4142 0.7494; 0.9985 0.6693 0.2547; 0.1634 0.9193 0.2506; 0.9953 0.4978 0.5042; 0.9967 0.6668 0.7468; 0.1618 0.9184 0.7500; 0.3322 0.1673 0.2533; 0.5023 0.4140 0.2532; 0.5046 0.2496 0.4990; 0.5025 0.7503 0.9986; 0.5022 0.9196 0.2510; 0.5031 0.9158 0.7502; 0.8333 0.2496 0.9949; 0.6712 0.0004 0.5022; 0.8342 0.2494 0.5059; 0.6706 0.1646 0.7472; 0.8334 0.4166 0.7492; 0.6663 0.4995 0.9987; 0.8352 0.9149 0.2539; 0.6725 0.4989 0.5022; 0.8335 0.7495 0.5017; 0.6710 0.6679 0.7514; 0.8356 0.9176 0.7463", "Mg": "0.9998 0.1635 0.2488; 0.1657 0.4145 0.2505; 0.9976 0.4966 0.9965; 0.1625 0.7539 0.0001; 0.1609 0.7525 0.4986; 0.3326 0.9999 0.0022; 0.5018 0.2513 0.0013; 0.3334 0.0037 0.4965; 0.3317 0.1641 0.7465; 0.5039 0.4158 0.7455; 0.3342 0.4985 0.0006; 0.3339 0.6697 0.2492; 0.3326 0.4961 0.4988; 0.5063 0.7519 0.5012; 0.3319 0.6686 0.7512; 0.6705 0.9986 0.9976; 0.6681 0.1651 0.2525; 0.8327 0.4178 0.2501; 0.8346 0.7507 0.9977; 0.6672 0.6677 0.2485", "S": "0.9977 0.9944 0.1838; 0.1705 0.2454 0.1833; 0.9970 0.1664 0.4422; 0.1572 0.4136 0.4422; 0.9989 0.0025 0.6867; 0.1589 0.2504 0.6868; 0.9987 0.1673 0.9365; 0.1662 0.4093 0.9346; 0.0004 0.5072 0.1883; 0.1604 0.7543 0.1933; 0.9928 0.6615 0.4393; 0.1587 0.9230 0.4349; 0.9982 0.5002 0.6894; 0.1590 0.7539 0.6910; 0.9999 0.6642 0.9304; 0.1602 0.9228 0.9345; 0.3332 0.0007 0.1963; 0.4960 0.2498 0.1937; 0.3320 0.1769 0.4390; 0.5093 0.4145 0.4390; 0.3332 0.9913 0.6893; 0.5063 0.2447 0.6836; 0.3305 0.1688 0.9380; 0.5052 0.4190 0.9364; 0.3390 0.4972 0.1933; 0.5011 0.7580 0.1840; 0.3341 0.6683 0.4411; 0.5076 0.9217 0.4355; 0.3267 0.4964 0.6909; 0.5074 0.7512 0.6926; 0.3359 0.6704 0.9434; 0.5008 0.9130 0.9348; 0.6701 0.9948 0.1902; 0.8339 0.2502 0.1799; 0.6707 0.1657 0.4448; 0.8337 0.4129 0.4434; 0.6685 0.9989 0.6878; 0.8339 0.2506 0.6902; 0.6709 0.1676 0.9324; 0.8264 0.4135 0.9342; 0.6610 0.4978 0.1837; 0.8387 0.7528 0.1902; 0.6738 0.6624 0.4403; 0.8341 0.9155 0.4399; 0.6743 0.5046 0.6864; 0.8336 0.7519 0.6874; 0.6638 0.6639 0.9370; 0.8402 0.9188 0.9305"}}, "run_times": ["one phase's search with PET-MAD, and its r²SCAN+rVV10 relaxations in our DFT code, 6 runs (96 atoms): 129 to 718 s each on 8 vCPUs (AMD EPYC, AMD EPYC 9755, Intel Xeon).", "one route's r²SCAN+rVV10 relaxations and elastic bands in our DFT code, with starts and steps from PET-MAD (96 atoms): 1,119 s on 8 vCPUs (AMD EPYC 9755).", "r²SCAN+rVV10 single points in our DFT code, with a search for lower electronic states and Bader charges (96 atoms): 975 s on 8 vCPUs (AMD EPYC 9755).", "the phases, bands and saddle relaxed again in r²SCAN, in our DFT code, with steps from PET-MAD (96 atoms): 1,099 s on 8 vCPUs (AMD EPYC 9755).", "r²SCAN single points in our DFT code, with a search for lower electronic states (96 atoms): 303 s on 8 vCPUs (AMD EPYC 9755).", "the phases, bands and saddle relaxed again in PBEsol, in our DFT code, with steps from PET-MAD (96 atoms): 814 s on 8 vCPUs (AMD EPYC 9755).", "PBEsol single points in our DFT code, with a search for lower electronic states (96 atoms): 300 s on 8 vCPUs (AMD EPYC 9755).", "the phases, bands and saddle relaxed again in LDA, in our DFT code, with steps from PET-MAD (96 atoms): 970 s on 8 vCPUs (AMD EPYC 9755).", "LDA single points in our DFT code, with a search for lower electronic states (96 atoms): 317 s on 8 vCPUs (AMD EPYC 9755).", "HSE06 single points in our DFT code, with a search for lower electronic states (96 atoms): 72 s on one H100."]}